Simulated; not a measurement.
{"formula": "HfNbNiGe2", "space_group": "C2/m", "property": "relaxed structure and formation energy", "method": {"name": "r²SCAN", "program": "dft", "known_error": "On alloys and other crystals with few anions or none in our tests, it missed measured formation enthalpies by 0.05 eV per atom and volumes by 1.5% on average. Its competing phases and elements may have used any of our builds. Put on one zero, their energies agreed within 0.13 meV per atom in nine of ten, but about one magnetic run in fifty ended in another state."}, "notes": ["A learned potential took the relaxation's first steps, and DFT finished it. No distortion of lower symmetry was looked for, except any that an order of spins or orbitals brings, so the crystal may be unstable against one.", "The values with spin–orbit coupling rest on a further run, with no atom moved. All the others leave it out.", "The hull is built from a list of measured and predicted phases of these elements, in the same method. Most of those were relaxed by a learned potential and then loosely by DFT, which in a few left the potential's cell as it was.", "In our tests the cohesive energies of 22 transition metals missed by 0.4 eV per atom on average, and a compound carries its elements' errors in proportion.", "The states at the Fermi level are averaged over about 0.1 eV.", "A label such as Ge1 counts that element's sites, in the structure's order.", "Our list of phases has no other structure of this formula, so none was compared."], "structure": {"cell": {"a": 9.646, "b": 3.898, "c": 9.461, "beta": 118.07}, "sites": [["Hf", "4i", 0.0082, 0, 0.1791], ["Nb", "4i", 0.1875, 0, 0.604], ["Ni", "4i", 0.2886, 0, 0.1594], ["Ge", "4i", 0.3468, 0, 0.9353], ["Ge", "4i", 0.4666, 0, 0.6124]], "relaxed_in": "r²SCAN", "before_relaxation": {"source": "a calculated one from the Open Quantum Materials Database", "space_group": "C2/m", "cell": {"a": 9.696, "b": 3.943, "c": 9.453, "beta": 118.14}, "sites": [["Hf", "4i", 0.007, 0, 0.1778], ["Nb", "4i", 0.1874, 0, 0.602], ["Ni", "4i", 0.2877, 0, 0.1564], ["Ge", "4i", 0.3468, 0, 0.9315], ["Ge", "4i", 0.4665, 0, 0.6135]]}}, "values": {"formation_energy_eV_per_atom": -0.606, "energy_above_hull_meV_per_atom": 61, "cohesive_energy_eV_per_atom": 5.65, "band_gap_eV": 0.0, "states_at_fermi_level_per_eV_per_atom": 0.46, "unenhanced_sommerfeld_coefficient_mJ_per_K2_per_mol_of_atoms": 1.08, "density_g_per_cm3": 10.06, "volume_Å3_per_atom": 15.69, "magnetic_order": "none", "formation_energy_with_spin_orbit_eV_per_atom": -0.606, "band_gap_with_spin_orbit_eV": 0.0, "states_at_fermi_level_with_spin_orbit_per_eV_per_atom": 0.46, "dimensions_of_bonding": 3, "is_polar": false, "nearest_neighbours_Å": {"Ni–Ge": 2.28, "Nb–Ge": 2.66, "Hf–Ge": 2.7}, "neighbours": {"Hf": "7 Ge at 2.70 to 3.07 Å, 4 Ni (1 at 2.80, 2 at 2.82 and 1 at 3.13 Å), 4 Nb (2 at 3.31, 1 at 3.38 and 1 at 3.55 Å) and 1 Hf at 3.32 Å", "Nb": "6 Ge at 2.66 to 2.92 Å, 2 Ni at 2.89 Å, 3 Nb (1 at 3.20 and 2 at 3.37 Å) and 4 Hf (2 at 3.31, 1 at 3.38 and 1 at 3.55 Å)", "Ni": "4 Ge (2 at 2.28, 1 at 2.33 and 1 at 2.44 Å), 4 Hf (1 at 2.80, 2 at 2.82 and 1 at 3.13 Å) and 2 Nb at 2.89 Å", "Ge1": "3 Ni (2 at 2.28 and 1 at 2.44 Å), 1 Ge at 2.61 Å, 1 Nb at 2.77 Å and 5 Hf (2 at 2.86, 2 at 2.89 and 1 at 3.07 Å)", "Ge2": "1 Ni at 2.33 Å, 1 Ge at 2.50 Å, 5 Nb (1 at 2.66, 2 at 2.71 and 2 at 2.92 Å) and 2 Hf at 2.70 Å"}, "shortest_distances_of_other_pairs_Å": {"Ni–Ni": 3.37}, "lowest_mixture_of_other_formulas": [{"formula": "HfNiGe", "space_group": "F-43m", "share_of_atoms": 0.4, "formation_energy_eV_per_atom": -0.802, "structure_is_by_analogy": true}, {"formula": "Hf2Nb3Ge4", "space_group": "Pnma", "share_of_atoms": 0.3, "formation_energy_eV_per_atom": -0.694, "structure_is_from": "the Materials Project"}, {"formula": "NbNiGe", "space_group": "Pnma", "share_of_atoms": 0.2, "formation_energy_eV_per_atom": -0.529, "structure_is_from": "the Materials Project"}, {"formula": "NbGe2", "space_group": "P6_222", "share_of_atoms": 0.1, "formation_energy_eV_per_atom": -0.329, "structure_is_from": "the Materials Project"}], "energy_above_that_mixture_meV_per_atom": 61}, "notes_on_the_results": {"notes": ["The formation energy is relative to hcp Hf, bcc Nb, ferromagnetic fcc Ni and diamond Ge.", "No lower state came from starting with parallel or opposed spins."]}, "run_times": {"relaxation_and_ground_state": ["The learned potential PET-OMat, first guess at the structure, which DFT may not use (10 atoms): 6 s on 4 vCPUs (AMD EPYC).", "r²SCAN single point, 5 runs (10 atoms): from 18 s (64 k-points, spin-polarised) to 25 s (240 k-points, light settings) on 4 vCPUs (Intel Xeon), summing to 97 s.", "r²SCAN single point, 9 runs: from 10 s (10 atoms, 240 k-points, spin-polarised, light settings) to 46 s (20 atoms, 120 k-points, spin-polarised, light settings) on 16 vCPUs (Intel Xeon), summing to 3.1 min.", "r²SCAN relaxation (10 atoms, 288 k-points, 6 steps): 14 s on 16 vCPUs (Intel Xeon).", "r²SCAN single point with band energies (10 atoms, 300 k-points, bands at 432 k-points): 20 s on 16 vCPUs (Intel Xeon).", "r²SCAN single point with density of states (10 atoms, 144 k-points, 1,152-point k-mesh for the density of states): 16 s on 16 vCPUs (Intel Xeon).", "r²SCAN+SOC single point with density of states (10 atoms, 144 k-points, 1,152-point k-mesh for the density of states): 83 s on 16 vCPUs (Intel Xeon).", "Together these used 93 vCPU-minutes."]}}